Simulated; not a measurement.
{"formula": "PuB6", "space_group": "Pm-3m", "property": "magnetic ground state among collinear orders", "method": {"name": "r²SCAN", "program": "dft", "known_error": "On compounds of Ce, Yb and the actinides in our tests, it told rightly whether a magnet has a net moment or is an antiferromagnet in 29 of 41, and gave moments to 30 of 43 that have no magnetic order."}, "notes": ["The moments are spins alone, and a site's is that within a sphere whose radius is about 0.4 of its atom's shortest bond.", "The values with spin–orbit coupling rest on a further run, with no atom moved and the spins started along c. All the others leave it out.", "A partly filled 5f shell has several states in r²SCAN, and a calculation can end in one that is up to 0.1 eV per atom above the lowest, with another gap and another ranking of the magnetic orders. In our tests, r²SCAN's volumes for metals with moments on plutonium ran from 6% too small to 10% too large.", "The moments on plutonium are the spins alone, without the orbital moment, which opposes the spin and is usually as large or larger. The real moments on plutonium, and their order, may be quite different, and in many such metals they vanish. With five 5f electrons plutonium's real moment is about 1 μB at most, and with six it is zero, so a larger spin here doesn't mean a larger real moment.", "The fillings of the 5f orbitals in these states weren't compared, so some of the difference between them may not be a coupling of the spins.", "DFT can miss strong correlation in the 5f bands of plutonium, so the real states at the Fermi level may be quite different.", "r²SCAN can give a metal moments that are too large, or that the real one lacks, and can choose the wrong order."], "caution": "Some of these results are doubtful; see the notes after them.", "values": {"magnetic_order": "antiferromagnetic", "kind_of_order_is_decided_in_this_method": true, "net_moment_μB_per_formula_unit": 0.0, "site_moments_μB": {"Pu": [5.1, -5.1]}, "with_spin_orbit": {"sizes_of_spin_moments_μB": {"Pu": 4.89}}, "without_it_on_the_same_k_points": {"sizes_of_spin_moments_μB": {"Pu": 5.1}}, "list_of_orders": [{"order": "the ground state's order (spins opposed in 1/3 of the Pu–Pu pairs at 4.12 Å)", "energy_meV_per_magnetic_atom": -93}, {"order": "spins opposed in 2/3 of the Pu–Pu pairs at 4.12 Å", "energy_meV_per_magnetic_atom": -14.3}, {"order": "parallel spins", "energy_meV_per_magnetic_atom": 0}, {"order": "spins opposed in all of the Pu–Pu pairs at 4.12 Å", "energy_meV_per_magnetic_atom": 17.7}]}, "structure": {"cell": {"a": 4.113}, "sites": [["Pu", "1a", 0, 0, 0], ["B", "6f", 0.1993, 0.5, 0.5]], "relaxed_in": "r²SCAN", "starting_structure": "a measured one from the Crystallography Open Database"}, "ground_state": {"method": "r²SCAN", "program": "dft", "energy_above_hull_meV_per_atom": 0}, "notes_on_the_results": {"notes": ["By their coarse meshes of k-points, the list's energies can be several meV off.", "Spins are opposed in 1/3 of the Pu–Pu pairs at 4.11 Å and in 2/3 at 5.82 Å. The spins form alternating (100) layers, 4.1 Å apart.", "This is the lowest state found from four collinear starts. The list's distances and energies, per Pu, are from rougher runs with fewer k-points, on the structure relaxed from parallel spins. With the two compared states relaxed and with the full k-points, this state lies 92 meV per Pu below parallel spins.", "Spin–orbit coupling takes the ground state's density of states at the Fermi level from 0.36 to 0.21 per eV per atom."]}}